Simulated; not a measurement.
{"material": "Cmcm TiSi₂(010) on Cmcm FeAl₆(111)", "family": "joints between two conductors", "design": {"substrate": "FeAl6", "film": "TiSi2 Cmcm", "fit": 1}, "method": "One abrupt interface between two stoichiometric slabs in vacuum, at 0 K, with the film strained to the substrate. Each crystal was relaxed beforehand in r²SCAN+rVV10 in VASP. The learned potential PET-MAD ranked its faces and endings, and with D3 chose the arrangement, and but for a ferromagnet set the film's thinning and inner displacements and each slab's far face, which DFT holds as they are. r²SCAN+rVV10 in our DFT code (PAW, 480 eV, dipole correction) relaxed up to 6 Å on each side of the interface, and the same atoms of each slab alone, for up to three pairs of endings. The values are those of the pair with the highest work of separation less what its two cuts cost in the potential.", "check_against_measurements": {"summary": "The works were compared with published values for 30 pairs. The 6 pairs of solid elements, whose values rest on estimated surface energies, were 0.27 J/m² off (root mean square), but the 24 of a metal on a carbide, nitride or boride, mostly measured as liquid drops and then raised by 28% (the median by which the solid metals' calculated surface energies exceed their liquids' measured surface tensions), were 1.3 J/m² too high on average, and their differences hardly beat predicting none (1.15 against 1.26 J/m²). The work functions of 41 faces, nearly all of elements, were 0.31 eV off, and 0.11 eV too low on average. Works between other compounds, and the distance, are unchecked. About a fifth of the library was added after this comparison: most of its magnets, ordered alloys and semimetals, every crystal of over 24 atoms, and those with Pr, Nd or a noble gas.", "properties": {"work of separation": {"bar": "missed, with an error in a change of 1.18 J/m², against a bar of 0.45 and 1.44 for predicting no change", "least_change_taken_as_resolved": "1.45 J/m²"}, "contact potential": {"bar": "missed, with an error in a change of 0.41 eV, against a bar of 0.30 and 0.82 for predicting no change", "least_change_taken_as_resolved": "0.45 eV"}}}, "known_limit": "Where a line on other endings gives only their values, their warnings weren't printed. Such an ending may have a field, charge in its bands, next to no gap or rearranged atoms, as about half of those in a test of junctions did.", "warnings": ["Nothing tests whether the two crystals would react, or whether this interface could be grown. Other faces, endings or oxygen contents can give very different values."], "substrate": {"formula": "FeAl6", "space_group": "Cmcm", "lattice_lengths_A": [7.368, 6.39, 8.665], "face": "(111)", "cells_in_the_ending": 1, "outer_planes_before_relaxing": "Al₂, FeAl₂ at 0.5 Å, Al at 0.8 Å, Al at 1.3 Å", "bare_work_function_eV": 4.36}, "film": {"formula": "TiSi2", "space_group": "Cmcm", "lattice_lengths_A": [3.522, 13.501, 3.563], "face": "(010)", "cells_in_the_ending": 1, "outer_planes_before_relaxing": "Ti, Si at 0.6 Å, Si at 2.2 Å, Ti at 2.8 Å", "bare_work_function_eV": 4.29}, "fit": "4 cells of TiSi₂(010) on 1 of FeAl₆(111), with [101] along [1-10], in 48.4 Å² and 90 atoms; the film is strained by +1.2% and −4.8% in the plane and +1.7% along its normal", "values": {"work_of_separation_J_per_m2": 2.96, "shortest_distance_across_A": 2.51, "contact_potential_eV": -0.08}, "standard_errors": {"work_of_separation_J_per_m2": 0.12, "shortest_distance_across_A": 0.05}, "definitions": {"work_of_separation_J_per_m2": "The energy to part the interface into two relaxed slabs, with the film still strained.", "shortest_distance_across_A": "The shortest distance between an atom of the substrate and one of the film.", "contact_potential_eV": "The film's work function less the substrate's, on the bare faces that join.", "standard_errors": "Rough allowances for tied endings, a field in a slab or charge in r²SCAN's bands. They aren't statistical, and leave out the method's own error."}, "search": ["the learned potential PET-MAD, with D3's dispersion, relaxed 30 placings of 3 pairs of endings, and has a work of separation of 3.35 J/m² for this one", "FeAl₆ ends, before relaxing and in one cell of its face, in Al₂, FeAl₂ at 0.5 Å, Al at 0.8 Å, Al at 1.3 Å", "TiSi₂ ends, before relaxing and in one cell of its face, in Ti, Si at 0.6 Å, Si at 2.2 Å, Ti at 2.8 Å"], "other_endings": ["in the same DFT with TiSi₂ ending in Si, Ti at 0.6 Å, Si₂ at 2.6 Å, which ranks 0.02 J/m² behind: contact potential −0.07 eV and work of separation 2.72 J/m²", "in the same DFT with TiSi₂ ending in Si₂, Ti at 2.0 Å, Si at 2.6 Å, which ranks 0.79 J/m² behind: contact potential +0.89 eV and work of separation 2.20 J/m²", "another pair of endings ties with the first, in this ranking or in the potential's alone, so its values could have come first"], "bonding": "shortest distance across 2.51 Å (Si–Al, the film's atom first); contacts within 1.17 times their covalent radii and 0.7 Å of both atoms' shortest: Si–Al 6.2 per nm² at 2.51–2.68 Å, Ti–Al 24.8 per nm² at 2.63–3.23 Å, Ti–Fe 4.1 per nm² at 2.80–3.13 Å", "structure": {"cell_A": [[4.877, 0.0, 0.0], [0.69, 9.919, 0.0], [0.0, 0.0, 38.4]], "symbols": "Al Al Al Al Fe Al Al Al Al Fe Al Al Al Al Al Al Al Al Fe Al Al Al Al Fe Al Al Al Al Al Al Al Al Fe Al Al Al Al Fe Al Al Al Al Si Si Ti Si Si Ti Si Si Ti Si Si Ti Si Si Ti Si Si Ti Si Si Ti Si Si Ti Si Si Ti Si Si Ti Si Si Ti Si Si Ti Si Si Ti Si Si Ti Si Si Ti Si Si Ti", "substrate_atoms": 42, "positions_from_the_learned_potential_A": [[4.81, 9.16, 6.87], [1.33, 6.61, 6.87], [2.39, 3.99, 7.15], [4.72, 2.34, 7.07], [2.3, 8.8, 7.49], [2.27, 1.24, 7.22], [3.68, 6.94, 7.99], [4.84, 4.7, 8.28], [0.55, 0.47, 9.05], [1.19, 2.86, 9.15], [3.64, 9.23, 9.34], [1.27, 7.65, 9.44], [2.4, 5.07, 9.64], [3.6, 2.46, 9.65], [4.05, 6.86, 10.96], [0.37, 4.29, 11.03], [1.62, 1.73, 11.32], [4.11, 0.16, 11.41], [1.55, 6.49, 11.61], [2.36, 8.9, 11.73], [2.86, 4.62, 12.27], [4.09, 2.43, 12.68], [5.32, 8.06, 13.22], [0.52, 0.56, 13.36], [2.87, 6.87, 13.53], [0.45, 5.29, 13.61], [1.71, 2.73, 13.96], [2.91, 0.18, 13.96], [3.32, 4.57, 15.3], [4.48, 2.04, 15.31], [1.53, 9.39, 15.54], [4.02, 7.77, 15.56], [0.86, 4.2, 15.81], [1.53, 6.58, 15.86], [1.97, 2.33, 16.78], [3.35, 0.17, 16.93], [4.59, 5.81, 17.61], [5.35, 8.15, 17.44], [2.08, 4.73, 17.89], [4.49, 3.1, 17.81], [0.85, 0.28, 18.15], [2.89, 7.86, 17.94], [2.67, 8.35, 31.53], [2.15, 0.9, 31.5], [1.53, 9.59, 29.47], [3.97, 9.59, 28.89], [4.59, 0.91, 27.32], [2.15, 0.91, 26.65], [1.54, 9.59, 24.71], [3.98, 9.59, 24.65], [2.65, 8.35, 22.7], [2.22, 0.94, 22.02], [1.58, 9.59, 20.58], [1.1, 2.18, 19.97], [4.59, 0.91, 31.53], [4.76, 3.38, 31.5], [3.46, 2.15, 29.47], [1.02, 2.15, 28.89], [2.32, 3.39, 27.32], [4.76, 3.39, 26.65], [3.47, 2.15, 24.7], [1.03, 2.15, 24.64], [4.62, 0.9, 22.71], [4.78, 3.38, 22.02], [3.53, 2.14, 20.33], [3.63, 4.62, 20.0], [2.32, 3.39, 31.53], [2.5, 5.86, 31.5], [1.19, 4.63, 29.47], [3.63, 4.63, 28.89], [4.93, 5.87, 27.32], [2.5, 5.87, 26.65], [1.18, 4.63, 24.7], [3.62, 4.63, 24.64], [2.34, 3.4, 22.7], [2.45, 5.89, 22.0], [1.19, 4.64, 20.4], [1.22, 7.09, 19.85], [4.93, 5.87, 31.53], [5.11, 8.34, 31.5], [3.8, 7.11, 29.47], [1.36, 7.11, 28.89], [2.67, 8.35, 27.32], [5.11, 8.35, 26.65], [3.79, 7.11, 24.7], [1.35, 7.11, 24.64], [4.9, 5.87, 22.7], [5.06, 8.33, 21.98], [3.68, 7.13, 20.36], [4.04, 9.59, 19.83]], "relaxed_positions_A": [[4.81, 9.16, 6.87], [1.33, 6.61, 6.87], [2.39, 3.99, 7.15], [4.72, 2.34, 7.07], [2.3, 8.8, 7.49], [2.27, 1.24, 7.22], [3.68, 6.94, 7.99], [4.84, 4.7, 8.28], [0.55, 0.47, 9.05], [1.19, 2.86, 9.15], [3.64, 9.23, 9.34], [1.27, 7.65, 9.44], [2.4, 5.07, 9.64], [3.6, 2.46, 9.65], [4.05, 6.86, 10.96], [0.37, 4.29, 11.03], [1.62, 1.73, 11.32], [4.11, 0.16, 11.41], [1.55, 6.49, 11.61], [2.36, 8.9, 11.73], [2.86, 4.62, 12.27], [4.09, 2.43, 12.68], [5.3, 8.07, 13.22], [0.53, 0.56, 13.36], [2.87, 6.87, 13.54], [0.46, 5.3, 13.63], [1.72, 2.73, 13.97], [2.91, 0.18, 13.97], [3.32, 4.56, 15.34], [4.48, 2.03, 15.32], [1.52, 9.39, 15.56], [4.01, 7.79, 15.58], [0.85, 4.2, 15.82], [1.54, 6.58, 15.91], [1.95, 2.29, 16.78], [3.34, 0.17, 16.99], [4.57, 5.81, 17.63], [5.35, 8.16, 17.44], [2.05, 4.65, 17.95], [4.47, 3.08, 17.86], [0.84, 0.28, 18.18], [2.89, 7.86, 18.0], [2.66, 8.35, 31.64], [2.15, 0.9, 31.61], [1.53, 9.59, 29.58], [3.97, 9.59, 29.0], [4.59, 0.91, 27.42], [2.15, 0.91, 26.76], [1.53, 9.59, 24.81], [3.97, 9.59, 24.74], [2.64, 8.35, 22.78], [2.19, 0.92, 22.1], [1.58, 9.58, 20.61], [1.08, 2.17, 20.03], [4.58, 0.91, 31.64], [4.76, 3.38, 31.61], [3.45, 2.15, 29.58], [1.01, 2.15, 29.0], [2.32, 3.39, 27.42], [4.76, 3.39, 26.76], [3.46, 2.15, 24.8], [1.03, 2.15, 24.74], [4.61, 0.9, 22.78], [4.78, 3.38, 22.09], [3.52, 2.15, 20.47], [3.63, 4.64, 20.04], [2.32, 3.39, 31.64], [2.5, 5.86, 31.61], [1.19, 4.63, 29.58], [3.62, 4.63, 29.0], [4.93, 5.87, 27.42], [2.49, 5.87, 26.76], [1.18, 4.63, 24.8], [3.62, 4.63, 24.73], [2.34, 3.4, 22.78], [2.45, 5.88, 22.07], [1.19, 4.63, 20.48], [1.22, 7.08, 19.92], [4.93, 5.87, 31.64], [5.11, 8.34, 31.61], [3.8, 7.11, 29.58], [1.36, 7.11, 29.0], [2.66, 8.35, 27.42], [5.1, 8.35, 26.76], [3.79, 7.11, 24.8], [1.35, 7.11, 24.74], [4.91, 5.87, 22.78], [5.06, 8.33, 22.05], [3.68, 7.14, 20.46], [4.03, 9.6, 19.89]], "largest_force_eV_per_A": 0.073}, "run_times": ["structure search with the learned potential PET-MAD and D3 (90 atoms): 183 s on 16 vCPUs (AMD EPYC).", "r²SCAN+rVV10 relaxation of a slab in our DFT code, 7 runs (42 to 90 atoms): 48 to 138 s each on 16 vCPUs (AMD EPYC, Intel Xeon).", "r²SCAN+rVV10 single point of a slab in our DFT code, 7 runs (42 to 90 atoms): 28 to 108 s each on 16 vCPUs (AMD EPYC, Intel Xeon)."]}